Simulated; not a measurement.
{"material": "amorphous Sn₅₂Ga₃₁W₁₇ oxide", "nominal_atomic_percent": {"Ga": 10.28, "O": 66.83, "Sn": 17.25, "W": 5.64}, "how_its_cells_were_made": "The learned potential PET-MAD-S 1.6 cooled 6 melts of about 99 atoms (starting temperature 3200 to 4000 K) at 71 to 87 K/ps, with its pressure corrected to DFT's, to 45% of their starting temperature, and then to 300 K in a few ps. VASP, in r²SCAN+rVV10 without spin, then relaxed each glass's atoms and volume at 0 K. Springs kept the hot anions from pairing. So fast a quench leaves more disorder than a real glass has, and the composition may really crystallise or unmix.", "cell": "Number 5 of 6. One cell's values scatter about the glass's.", "atoms_in_the_cell": {"Ga": 10, "O": 67, "Sn": 17, "W": 6}, "structure": {"method": "A learned potential's quench, last relaxed in r²SCAN+rVV10 by our DFT code.", "cubic_cell_side_angstrom": 10.802, "positions_angstrom": {"Ga": [[6.3, 6.81, 10.41], [3.32, 0.67, 6.94], [4.12, 4.07, 0.33], [8.06, 0.22, 7.37], [10.57, 2.96, 4.89], [10.4, 0.28, 2.79], [4.15, 8.98, 0.79], [4.32, 7.72, 8.54], [2.73, 1.42, 4.24], [0.18, 8.31, 2.97]], "O": [[2.07, 8.16, 3.1], [8.49, 0.1, 2.55], [7.05, 6.5, 3.3], [3.23, 0.85, 2.56], [8.17, 6.67, 10.44], [1.51, 8.08, 6.15], [4.44, 8.79, 6.95], [0.18, 4.82, 0.35], [4.5, 7.67, 2.1], [7.18, 9.27, 4.54], [5.61, 5.47, 0.66], [10.14, 4.11, 3.43], [8.58, 9.47, 10.07], [2.72, 10.25, 8.3], [10.5, 9.5, 1.62], [2.77, 10.65, 5.32], [4.32, 5.2, 2.94], [10.7, 2.95, 9.28], [0.91, 5.43, 8.16], [4.9, 0.98, 7.73], [8.7, 5.21, 5.51], [9.7, 7.28, 7.04], [3.95, 2.07, 5.45], [3.23, 5.06, 9.77], [7.32, 1.41, 6.06], [5.19, 8.37, 10.17], [0.21, 9.44, 7.93], [9.84, 7.61, 4.32], [2.55, 9.71, 0.38], [9.33, 1.05, 0.23], [4.87, 8.83, 4.49], [1.59, 1.58, 6.89], [5.5, 9.97, 1.78], [9.71, 1.5, 4.2], [5.15, 3.16, 1.67], [3.76, 6.34, 7.32], [7.6, 8.52, 1.49], [0.58, 1.54, 1.78], [9.64, 0.91, 8.06], [7.05, 9.46, 7.37], [2.72, 4.02, 7.06], [6.77, 3.79, 4.07], [4.15, 1.01, 0.08], [5.09, 3.4, 9.63], [5.69, 6.34, 8.76], [6.6, 1.21, 0.52], [8.07, 3.28, 10.01], [9.06, 10.28, 5.93], [9.12, 5.07, 8.5], [0.32, 7.81, 10.14], [2.49, 3.14, 1.01], [10.55, 3.43, 6.69], [6.51, 7.0, 6.16], [7.41, 1.12, 8.9], [3.18, 6.65, 4.73], [2.55, 7.82, 9.17], [0.44, 5.56, 5.57], [0.33, 9.87, 4.15], [1.64, 5.26, 2.99], [6.09, 1.14, 3.79], [5.83, 3.86, 6.91], [8.24, 4.74, 1.75], [10.09, 6.87, 1.94], [2.34, 2.4, 9.24], [1.44, 2.7, 4.05], [0.85, 0.22, 10.05], [2.52, 6.55, 0.98]], "Sn": [[5.84, 2.66, 5.38], [7.96, 0.45, 4.43], [9.05, 5.87, 3.46], [7.76, 10.45, 0.75], [6.28, 4.71, 2.42], [2.2, 1.01, 0.61], [4.62, 4.71, 8.15], [10.42, 8.85, 5.91], [1.54, 6.15, 10.04], [5.54, 1.5, 9.49], [9.01, 4.89, 10.65], [9.45, 8.11, 0.44], [6.23, 8.35, 2.95], [2.1, 6.04, 6.4], [2.91, 8.73, 4.88], [5.16, 1.19, 2.0], [0.88, 3.59, 2.16]], "W": [[1.39, 3.04, 7.91], [3.0, 6.38, 2.75], [1.41, 9.49, 9.23], [9.22, 1.91, 9.51], [6.1, 8.64, 6.09], [9.81, 5.49, 6.89]]}}, "density": {"method": "The volume that VASP's r²SCAN+rVV10 gave after the learned potential's quench.", "known_error": "It was 4% from the measured density (root mean square) in 45 oxide glasses and dense films.", "g_per_cm3": 6.44}, "thermal_conductivity": {"method": "Calculated by the harmonic theory of Allen and Feldman, in r²SCAN+rVV10 without spin, by our plane-wave PAW DFT code. That relaxed the cell's atoms again at its volume, to 0.003 eV/Å, and found its force constants by perturbation theory, at 500 eV and Γ. They were interpolated to 4×4×4 wavevectors, with the long-ranged forces of the Born charges. A mode's diffusivity sums its couplings to the others by the heat flux, and we gave that sum's delta function a Gaussian's standard deviation of 1.1 meV, which is four spacings of the lower half of the modes. The modes have Bose–Einstein statistics, and the structure is frozen at every temperature. Anharmonicity, the long free paths of sound waves, any electrons' heat and a film's interfaces are left out.", "known_error": "It usually reads low, and it failed its check on films. For about 55 bulk oxide glasses at room temperature, it gave a median 0.8 of the measured value, and 0.65 to 1.1 for eight in ten. About a quarter of those were measured as diffusivities, which we multiplied by our own heat capacities. For 19 oxide and nitride films the median was 0.8 too, but that range was 0.5 to 1.6, and it predicted the changes between one laboratory's films no better than assuming none. In–Zn and In–Ga–Zn oxides read 0.45 to 0.75, and no oxide of Hf or Zr could be checked. Other temperatures are nearly unchecked, and the cold values can be much lower still, as Si₃N₄'s was at 100 K.", "at_300_k_w_per_m_k": 0.728, "along_x_y_and_z_at_300_k_w_per_m_k": [0.68, 0.733, 0.772], "by_temperature_w_per_m_k": {"100 K": 0.392, "150 K": 0.526, "200 K": 0.618, "250 K": 0.682, "300 K": 0.728, "400 K": 0.786, "500 K": 0.819, "600 K": 0.839}}, "dielectric_response": {"method": "Perturbation theory in r²SCAN+rVV10 by our DFT code, on a shifted 2×2×2 mesh, with the ions' part from the harmonic modes at Γ. One soft mode can dominate that part in a cell.", "known_error": "These weren't themselves checked against measurements. In 356 oxide cells both constants were a median 2% above those of a method in VASP, whose static constant erred by about 25% against measured oxides. That one was 1.6 to 1.8 times too high for five of nine films with much La or Zr, and only 0.4 to 0.6 of the four highest measured constants, those of Nb₂O₅, SrTa₂O₆, LaLuO₃ and a bismuth borate.", "electronic_dielectric_constant": 4.13, "static_dielectric_constant": 13.4, "mean_born_charges_e": {"Ga": 3.14, "O": -2.03, "Sn": 4.25, "W": 5.43}}, "run_times": ["r²SCAN+rVV10 relaxation, perturbation theory with a field and Allen–Feldman sums in our DFT code (100 atoms): 651 s on 16 vCPUs (AMD EPYC)."]}